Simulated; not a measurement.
{"formula": "Ac4AlTe3", "space_group": "Pm-3m", "property": "relaxed structure and formation energy", "method": {"name": "r²SCAN+rVV10", "program": "dft", "known_error": "On compounds with a large volume per atom in our tests, it missed measured formation enthalpies by 0.06 eV per atom and volumes by 1.7% on average."}, "notes": ["A learned potential took the relaxation's first steps, and DFT finished it. No distortion of lower symmetry was looked for, except any that an order of spins or orbitals brings, so the crystal may be unstable against one.", "The values with spin–orbit coupling rest on a further run, with no atom moved. All the others leave it out.", "The hull is built from a list of measured and predicted phases of these elements, in the same method. Most of those were relaxed by a learned potential and then loosely by DFT, which in a few left the potential's cell as it was.", "The states at the Fermi level are averaged over about 0.1 eV.", "A label such as Ac1 counts that element's sites, in the structure's order.", "The formation energy is relative to fcc Al, fcc Ac and trigonal Te.", "Our list of phases has no other structure of this formula, so none was compared.", "Actinium has no stable isotope, so this crystal is radioactive."], "structure": {"cell": {"a": 6.684}, "sites": [["Al", "1a", 0, 0, 0], ["Ac", "1b", 0.5, 0.5, 0.5], ["Ac", "3d", 0.5, 0, 0], ["Te", "3c", 0, 0.5, 0.5]], "relaxed_in": "r²SCAN+rVV10", "before_relaxation": {"source": "a calculated one from the Alexandria database", "space_group": "Pm-3m", "cell": {"a": 6.695}, "sites": [["Al", "1a", 0, 0, 0], ["Ac", "1b", 0.5, 0.5, 0.5], ["Ac", "3d", 0.5, 0, 0], ["Te", "3c", 0, 0.5, 0.5]]}}, "values": {"formation_energy_eV_per_atom": -1.422, "energy_above_hull_meV_per_atom": 20, "cohesive_energy_eV_per_atom": 4.75, "band_gap_eV": 0.0, "states_at_fermi_level_per_eV_per_atom": 0.28, "unenhanced_sommerfeld_coefficient_mJ_per_K2_per_mol_of_atoms": 0.66, "density_g_per_cm3": 7.33, "volume_Å3_per_atom": 37.32, "magnetic_order": "none", "formation_energy_with_spin_orbit_eV_per_atom": -1.414, "band_gap_with_spin_orbit_eV": 0.0, "states_at_fermi_level_with_spin_orbit_per_eV_per_atom": 0.28, "dimensions_of_bonding": 3, "is_polar": false, "nearest_neighbours_Å": {"Ac–Te": 3.34, "Al–Ac": 3.34}, "neighbours": {"Al": "6 Ac at 3.34 Å [octahedron]", "Ac1": "6 Te at 3.34 Å [AcTe₆ octahedron]", "Ac2": "2 Al at 3.34 Å and 4 Te at 3.34 Å", "Te": "6 Ac at 3.34 Å"}, "lowest_mixture_of_other_formulas": [{"formula": "Ac6AlTe5", "space_group": "C2/m", "share_of_atoms": 0.833, "formation_energy_eV_per_atom": -1.556, "structure_is_by_analogy": true}, {"formula": "Ac2Al2Te", "space_group": "R-3m", "share_of_atoms": 0.139, "formation_energy_eV_per_atom": -1.041, "structure_is_by_analogy": true}, {"formula": "Ac", "space_group": "P6_3/mmc", "share_of_atoms": 0.028, "formation_energy_eV_per_atom": -0.018, "lies_below_the_elements_reference": true, "structure_is_from": "the Materials Project"}], "energy_above_that_mixture_meV_per_atom": 20}, "notes_on_the_results": {"notes": ["Through its 6 Te, Ac1 shares edges with 12 Ac, and corners with 6 Ac (Ac–Te–Ac 180°). Through its 4 Te, Ac2 shares edges with 4 Ac, and corners with 12 Ac (Ac–Te–Ac 90 to 180°). That count leaves out Al.", "No lower state came from starting with parallel spins."]}, "run_times": {"relaxation_and_ground_state": ["The learned potential PET-MAD, first guess at the structure, which DFT may not use (8 atoms): 13 s on 4 vCPUs (Intel Xeon).", "r²SCAN+rVV10 single point, 4 runs (8 atoms): from 19 s (108 k-points, light settings) to 78 s (32 k-points, spin-polarised) on 4 vCPUs (Intel Xeon), summing to 3.3 min.", "r²SCAN+rVV10 relaxation (8 atoms, 128 k-points, 7 steps): 42 s on 4 vCPUs (AMD EPYC).", "r²SCAN+rVV10 relaxation (8 atoms, 500 k-points, 4 steps): 48 s on 16 vCPUs (Intel Xeon).", "r²SCAN+rVV10 single point with band energies (8 atoms, 256 k-points, bands at 48 k-points): 18 s on 16 vCPUs (Intel Xeon).", "r²SCAN+rVV10 single point with density of states (8 atoms, 54 k-points, 432-point k-mesh for the density of states): 37 s on 4 vCPUs (Intel Xeon).", "r²SCAN+rVV10+SOC single point with density of states (8 atoms, 54 k-points, 432-point k-mesh for the density of states): 99 s on 16 vCPUs (Intel Xeon).", "Together these used 63 vCPU-minutes."]}}